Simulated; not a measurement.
{"material": "In(101) on HfC(001) (rock salt structure)", "family": "metal films on conducting carbides and nitrides", "design": {"metal": "In(101)", "substrate": "HfC(001)"}, "interface": "In(101) on HfC(001) (rock salt structure)", "metal_structure": "body-centred tetragonal", "model": "A clean film on a clean face, at 0 K. It is strained to a common cell with at least six of its atoms to a layer, and never to a smaller one or a multiple of that, even where the two lattices match, so it usually meets the face at many different sites. The work of adhesion is the work to part them, or twice the metal's surface energy if that is less. The contact angle follows from it by the Young–Dupré equation.", "method": "r²SCAN+rVV10 with PAW at 450 eV, in the DFT code. The learned potential PET-MAD searched for the face's reconstruction and the film's placing, and DFT relaxed the lowest that it found, with the ceramic's lower half held and the film's outer layers rigid. There is no dipole correction. Each material's crystal and surface energy, and an insulator's band edges, were calculated once beforehand, and aren't among this design's timed runs.", "check_against_measurements": {"summary": "The work of adhesion was compared with published wetting, mostly read at second hand (Samsonov 1980, Xiao 1996, Nicholas 1998, Frage 2002, and others). Nearly all is of liquid drops, whose works were divided by 0.78, the median ratio of the liquids' measured tensions to the calculated surface energies. Only six pairs on these crystals were scored, too few for a verdict. Changes between Ag, Cu, Co and Ni on TiN were 0.89 J/m² off, against 1.68 for predicting none. The one change of substrate was 2.7 J/m² off, against a single doubtful angle for Co on ZrN, so the least change is supported only for a change of metal. On TiN and TiC, Ag, Cu, Co and Sn came out 0.5 to 1.2 J/m² too high. Pairs that reacted in the laboratory or were disputed were left out, though some are allowed here, such as Co on TiC. The angle was not scored, and the height is unchecked. Those six are all on the rock salt structure. Two that were found later, Cu on Mo₂C and Ag on Ti₂SnC, were missed by 0.1 and 0.2 J/m². The second was calculated to wet fully, so its value is just twice silver's surface energy. The other structures are unchecked, as are films of Sb, Bi and compounds.", "properties": {"work of adhesion": {"bar": "missed, with an error in a change of 1.30 J/m² where at most 0.45 was allowed, on 4 independent changes where 8 were needed", "least_change_taken_as_resolved": "1.5 J/m²"}}}, "caution": "Some of these results are doubtful; see the notes after them.", "work_of_adhesion_J_per_m2": 1.03, "work_to_part_J_per_m2": 1.59, "work_to_part_before_sides_relax_J_per_m2": 1.92, "work_to_part_by_PET_MAD_J_per_m2": 1.3, "contact_angle_degrees": 0, "metal_surface_energy_J_per_m2": 0.52, "ceramic_surface_energy_mean_of_both_faces_J_per_m2": 2.18, "first_layer_above_highest_ceramic_atom_angstrom": 2.45, "first_layer_to_nearest_ceramic_atom": {"In–C": {"least_angstrom": 2.34, "mean_angstrom": 2.53}, "In–Hf": {"least_angstrom": 3.16, "mean_angstrom": 3.32}}, "in_the_top_angstrom_of_a_cell_of_the_bare_face": "1 C and 1 Hf", "area_angstrom2": 117.9, "film_principal_strains": [0.0307, 0.0037], "angle_as_laid_between_film_shortest_in_plane_bond_and_face_shortest_repeat_degrees": 41.6, "k_mesh": [3, 2, 1], "structure_relaxed_by_PET_MAD": {"cell_angstrom": [[3.274, 9.822, 0.0], [-9.822, 6.548, 0.0], [0.0, 0.0, 28.786]], "elements": ["C", "C", "C", "C", "C", "C", "C", "C", "C", "C", "C", "Hf", "Hf", "Hf", "Hf", "Hf", "Hf", "Hf", "Hf", "Hf", "Hf", "Hf", "C", "C", "C", "C", "C", "C", "C", "C", "C", "C", "C", "Hf", "Hf", "Hf", "Hf", "Hf", "Hf", "Hf", "Hf", "Hf", "Hf", "Hf", "C", "C", "C", "C", "C", "C", "C", "C", "C", "C", "C", "Hf", "Hf", "Hf", "Hf", "Hf", "Hf", "Hf", "Hf", "Hf", "Hf", "Hf", "C", "C", "C", "C", "C", "C", "C", "C", "C", "C", "C", "Hf", "Hf", "Hf", "Hf", "Hf", "Hf", "Hf", "Hf", "Hf", "Hf", "Hf", "In", "In", "In", "In", "In", "In", "In", "In", "In", "In", "In", "In", "In", "In", "In", "In", "In", "In", "In", "In", "In", "In", "In", "In", "In", "In", "In", "In", "In", "In", "In", "In", "In", "In", "In", "In", "In", "In", "In", "In", "In", "In", "In", "In", "In", "In", "In", "In"], "positions_angstrom": [[-4.911, 8.185, 5.5], [-4.911, 11.459, 5.5], [-4.911, 14.733, 5.5], [-1.637, 4.911, 5.5], [-1.637, 8.185, 5.5], [-1.637, 11.459, 5.5], [-4.911, 4.911, 5.5], [-8.185, 8.185, 5.5], [1.637, 4.911, 5.5], [1.637, 8.185, 5.5], [-1.637, 1.636, 5.5], [-6.548, 6.548, 5.581], [-6.548, 9.822, 5.581], [-6.548, 13.096, 5.581], [-3.274, 3.274, 5.581], [-3.274, 6.548, 5.581], [-3.274, 9.822, 5.581], [-3.274, 13.096, 5.581], [0.0, 0.0, 5.581], [0.0, 3.274, 5.581], [0.0, 6.548, 5.581], [0.0, 9.822, 5.581], [-6.548, 6.548, 7.819], [-6.548, 9.822, 7.819], [-6.548, 13.096, 7.819], [-3.274, 3.274, 7.819], [-3.274, 6.548, 7.819], [-3.274, 9.822, 7.819], [-3.274, 13.096, 7.819], [0.0, 0.0, 7.819], [0.0, 3.274, 7.819], [0.0, 6.548, 7.819], [0.0, 9.822, 7.819], [-4.911, 8.185, 7.819], [-4.911, 11.459, 7.819], [-4.911, 14.733, 7.819], [-1.637, 4.911, 7.819], [-1.637, 8.185, 7.819], [-1.637, 11.459, 7.819], [-4.911, 4.911, 7.819], [-8.185, 8.185, 7.819], [1.637, 4.911, 7.819], [1.637, 8.185, 7.819], [-1.637, 1.637, 7.819], [-4.912, 8.18, 10.152], [-4.909, 11.457, 10.158], [-4.91, 14.731, 10.178], [-1.638, 4.907, 10.154], [-1.637, 8.179, 10.152], [-1.639, 11.456, 10.152], [-4.912, 4.907, 10.163], [-8.186, 8.179, 10.161], [1.637, 4.908, 10.152], [1.639, 8.182, 10.157], [-1.636, 1.632, 10.153], [-6.547, 6.548, 10.116], [-6.548, 9.822, 10.108], [-6.545, 13.098, 10.114], [-3.273, 3.274, 10.109], [-3.271, 6.546, 10.109], [-3.271, 9.821, 10.106], [-3.272, 13.096, 10.114], [0.001, -0.0, 10.115], [-0.001, 3.273, 10.11], [0.0, 6.547, 10.109], [0.002, 9.819, 10.107], [-6.553, 6.544, 12.451], [-6.548, 9.824, 12.411], [-6.543, 13.098, 12.428], [-3.273, 3.268, 12.418], [-3.272, 6.546, 12.424], [-3.272, 9.813, 12.414], [-3.279, 13.096, 12.449], [3.275, 9.816, 12.452], [-0.005, 3.273, 12.419], [-0.0, 6.542, 12.418], [-0.004, 9.817, 12.41], [-4.899, 8.194, 12.353], [-4.908, 11.455, 12.368], [-4.906, 14.735, 12.394], [-1.636, 4.909, 12.37], [-1.634, 8.179, 12.365], [-1.628, 11.448, 12.357], [-4.905, 4.91, 12.375], [-8.185, 8.188, 12.375], [-8.194, 11.451, 12.355], [1.634, 8.185, 12.366], [-1.642, 1.643, 12.361], [-6.55, 19.659, 14.799], [-6.762, 16.527, 14.808], [-6.553, 22.914, 14.78], [-9.796, 22.901, 14.806], [-9.811, 19.627, 14.788], [-9.859, 16.343, 14.778], [-9.806, 26.163, 14.785], [-12.878, 23.163, 14.805], [-12.911, 19.426, 14.804], [-13.254, 29.349, 14.769], [-13.127, 26.224, 14.776], [-14.611, 21.333, 16.314], [-6.452, 19.843, 17.86], [-7.409, 16.573, 17.904], [-6.246, 23.017, 17.782], [-9.173, 22.271, 17.756], [-9.609, 19.138, 17.808], [-7.28, 25.956, 17.796], [-10.31, 25.09, 17.702], [-12.063, 21.408, 18.084], [-9.752, 28.202, 17.89], [-12.931, 26.614, 17.751], [-14.139, 23.861, 18.056], [-16.374, 19.752, 18.015], [-5.105, 21.2, 20.586], [-6.196, 17.926, 20.586], [-4.014, 24.474, 20.586], [-7.288, 23.656, 20.586], [-8.379, 20.382, 20.586], [-9.471, 17.108, 20.586], [-9.471, 26.111, 20.586], [-10.562, 22.837, 20.586], [-11.653, 19.563, 20.586], [-11.653, 28.567, 20.586], [-12.745, 25.293, 20.586], [-13.836, 22.019, 20.586], [-7.066, 21.613, 23.286], [-8.157, 18.339, 23.286], [-5.974, 24.887, 23.286], [-9.248, 24.069, 23.286], [-10.34, 20.795, 23.286], [-8.157, 27.343, 23.286], [-11.431, 26.524, 23.286], [-12.522, 23.25, 23.286], [-13.614, 19.976, 23.286], [-13.614, 28.98, 23.286], [-14.705, 25.706, 23.286], [-15.796, 22.432, 23.286]]}, "structure_relaxed_by_DFT": {"cell_angstrom": [[3.274, 9.822, 0.0], [-9.822, 6.548, 0.0], [0.0, 0.0, 28.786]], "elements": ["C", "C", "C", "C", "C", "C", "C", "C", "C", "C", "C", "Hf", "Hf", "Hf", "Hf", "Hf", "Hf", "Hf", "Hf", "Hf", "Hf", "Hf", "C", "C", "C", "C", "C", "C", "C", "C", "C", "C", "C", "Hf", "Hf", "Hf", "Hf", "Hf", "Hf", "Hf", "Hf", "Hf", "Hf", "Hf", "C", "C", "C", "C", "C", "C", "C", "C", "C", "C", "C", "Hf", "Hf", "Hf", "Hf", "Hf", "Hf", "Hf", "Hf", "Hf", "Hf", "Hf", "C", "C", "C", "C", "C", "C", "C", "C", "C", "C", "C", "Hf", "Hf", "Hf", "Hf", "Hf", "Hf", "Hf", "Hf", "Hf", "Hf", "Hf", "In", "In", "In", "In", "In", "In", "In", "In", "In", "In", "In", "In", "In", "In", "In", "In", "In", "In", "In", "In", "In", "In", "In", "In", "In", "In", "In", "In", "In", "In", "In", "In", "In", "In", "In", "In", "In", "In", "In", "In", "In", "In", "In", "In", "In", "In", "In", "In"], "positions_angstrom": [[-4.911, 8.185, 5.5], [-4.911, 11.459, 5.5], [-4.911, 14.733, 5.5], [-1.637, 4.911, 5.5], [-1.637, 8.185, 5.5], [-1.637, 11.459, 5.5], [-4.911, 4.911, 5.5], [-8.185, 8.185, 5.5], [1.637, 4.911, 5.5], [1.637, 8.185, 5.5], [-1.637, 1.636, 5.5], [-6.548, 6.548, 5.581], [-6.548, 9.822, 5.581], [-6.548, 13.096, 5.581], [-3.274, 3.274, 5.581], [-3.274, 6.548, 5.581], [-3.274, 9.822, 5.581], [-3.274, 13.096, 5.581], [0.0, 0.0, 5.581], [0.0, 3.274, 5.581], [0.0, 6.548, 5.581], [0.0, 9.822, 5.581], [-6.548, 6.548, 7.819], [-6.548, 9.822, 7.819], [-6.548, 13.096, 7.819], [-3.274, 3.274, 7.819], [-3.274, 6.548, 7.819], [-3.274, 9.822, 7.819], [-3.274, 13.096, 7.819], [0.0, 0.0, 7.819], [0.0, 3.274, 7.819], [0.0, 6.548, 7.819], [0.0, 9.822, 7.819], [-4.911, 8.185, 7.819], [-4.911, 11.459, 7.819], [-4.911, 14.733, 7.819], [-1.637, 4.911, 7.819], [-1.637, 8.185, 7.819], [-1.637, 11.459, 7.819], [-4.911, 4.911, 7.819], [-8.185, 8.185, 7.819], [1.637, 4.911, 7.819], [1.637, 8.185, 7.819], [-1.637, 1.637, 7.819], [-4.913, 8.18, 10.143], [-4.912, 11.458, 10.147], [-4.911, 14.731, 10.163], [-1.638, 4.907, 10.142], [-1.639, 8.179, 10.141], [-1.64, 11.456, 10.14], [-4.914, 4.908, 10.152], [-8.187, 8.18, 10.15], [1.636, 4.909, 10.142], [1.637, 8.182, 10.147], [-1.637, 1.633, 10.141], [-6.55, 6.544, 10.111], [-6.55, 9.82, 10.105], [-6.548, 13.096, 10.108], [-3.276, 3.273, 10.103], [-3.274, 6.544, 10.105], [-3.274, 9.82, 10.101], [-3.276, 13.095, 10.109], [0.001, -0.003, 10.109], [-0.003, 3.27, 10.103], [-0.002, 6.545, 10.104], [-0.0, 9.817, 10.101], [-6.558, 6.538, 12.448], [-6.551, 9.821, 12.408], [-6.542, 13.098, 12.427], [-3.274, 3.262, 12.413], [-3.275, 6.54, 12.418], [-3.276, 9.809, 12.41], [-3.28, 13.093, 12.443], [3.272, 9.814, 12.441], [-0.005, 3.271, 12.414], [-0.004, 6.54, 12.414], [-0.009, 9.815, 12.407], [-4.905, 8.187, 12.351], [-4.912, 11.452, 12.364], [-4.912, 14.73, 12.393], [-1.64, 4.903, 12.365], [-1.639, 8.176, 12.36], [-1.632, 11.445, 12.349], [-4.908, 4.904, 12.37], [-8.19, 8.186, 12.37], [-8.195, 11.449, 12.353], [1.63, 8.181, 12.362], [-1.647, 1.637, 12.353], [-6.552, 19.663, 14.785], [-6.775, 16.532, 14.778], [-6.572, 22.918, 14.768], [-9.793, 22.871, 14.791], [-9.802, 19.62, 14.777], [-9.87, 16.342, 14.768], [-9.83, 26.146, 14.77], [-12.877, 23.152, 14.792], [-12.899, 19.417, 14.782], [-13.276, 29.329, 14.758], [-13.121, 26.218, 14.76], [-14.645, 21.315, 16.245], [-6.443, 19.813, 17.86], [-7.354, 16.558, 17.88], [-6.274, 22.996, 17.759], [-9.229, 22.361, 17.787], [-9.593, 19.186, 17.809], [-7.216, 25.981, 17.787], [-10.238, 25.22, 17.683], [-12.08, 21.424, 18.053], [-9.748, 28.277, 17.886], [-12.948, 26.619, 17.757], [-14.089, 23.838, 18.047], [-16.384, 19.763, 18.002], [-5.1, 21.212, 20.566], [-6.192, 17.938, 20.566], [-4.009, 24.486, 20.566], [-7.283, 23.668, 20.566], [-8.374, 20.394, 20.566], [-9.466, 17.12, 20.566], [-9.466, 26.123, 20.566], [-10.557, 22.849, 20.566], [-11.648, 19.575, 20.566], [-11.648, 28.579, 20.566], [-12.74, 25.305, 20.566], [-13.831, 22.031, 20.566], [-7.06, 21.626, 23.266], [-8.152, 18.351, 23.266], [-5.969, 24.9, 23.266], [-9.243, 24.081, 23.266], [-10.334, 20.807, 23.266], [-8.152, 27.355, 23.266], [-11.426, 26.537, 23.266], [-12.517, 23.262, 23.266], [-13.609, 19.988, 23.266], [-13.609, 28.992, 23.266], [-14.7, 25.718, 23.266], [-15.791, 22.444, 23.266]]}, "work_of_adhesion_is_capped": "The calculated work to part is larger than the metal's own work of cohesion, so the work of adhesion is the latter. The work to part is the interface's, and a margin of under about 0.1 J/m² doesn't settle which would break first.", "notes_on_the_results": {"warnings": ["The first layer's atoms have moved sideways against one another by 1.1 Å in rms, so that layer has turned or rearranged under the rest of the film, and the results are for that structure. In PET-MAD this placing takes 1.30 J/m² to part, against a median of 1.28 for all 16."]}, "run_times": ["search of a film's placings with PET-MAD (136 atoms): 100 s on 16 vCPUs (Intel Xeon).", "r²SCAN+rVV10 relaxation of a slab, 6 runs (48 to 136 atoms): 52 to 763 s each on 16 vCPUs (AMD EPYC, Intel Xeon)."]}